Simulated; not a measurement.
{"formula": "ScTiGe", "space_group": "P4/nmm", "property": "a calculation that gave no result", "of": {"calculation": "magnetocrystalline anisotropy", "settings": {"functional": "r2SCAN", "self-consistent": false}}, "method": {"name": "magnetocrystalline anisotropy, for the crystal as relaxed in r²SCAN", "program": "dft"}, "notes": ["The remaining notes are on the crystal's structure and ground state.", "r²SCAN can give a metal moments that are too large, or that the real one lacks, and can choose the wrong order."], "caution": "The crystal's structure or ground state is in some doubt; see the notes after the results.", "structure": {"origin_choice": 2, "cell": {"a": 3.904, "c": 7.318}, "sites": [["Sc", "2c", 0.25, 0.25, 0.3454], ["Ti", "2a", 0.75, 0.25, 0], ["Ge", "2c", 0.25, 0.25, 0.7364]], "relaxed_in": "r²SCAN", "starting_structure": "a calculated one from the Open Quantum Materials Database"}, "ground_state": {"method": "r²SCAN", "program": "dft", "energy_above_hull_meV_per_atom": 0, "magnetic_order": "antiferromagnetic", "kind_of_order_is_decided_in_this_method": false}, "notes_on_the_results": {"notes": ["The anisotropy is not settled, since the spins' response to spin–orbit coupling could not be solved.", "The remaining notes are on the crystal's structure and ground state.", "The magnetic order is undecided, since the lowest states are too close to rank with confidence.", "In its magnetic order, a distortion shifts atoms by up to 0.02 Å, which is averaged out in the structure that is given."]}, "run_times": {"this_calculation": ["r²SCAN single point with force-theorem magnetic anisotropy, stopped by an error (24 atoms, 108 k-points, spin-polarised): 2.3 min on 16 vCPUs (AMD EPYC)."]}}